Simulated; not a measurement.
{"formula": "Tl3Y2BiS6", "space_group": "C2/m", "property": "relaxed structure and formation energy", "method": {"name": "r²SCAN+rVV10", "program": "dft"}, "notes": ["A learned potential took the relaxation's first steps, and DFT finished it. No distortion of lower symmetry was looked for, except any that an order of spins or orbitals brings, so the crystal may be unstable against one.", "The values with spin–orbit coupling rest on a further run, with no atom moved. All the others leave it out. In our tests on four compounds of Pb, formation energies lay 0.12 eV per atom below measured enthalpies on average without the coupling, and 0.03 below with it.", "The hull is built from a list of measured and predicted phases of these elements, in the same method. Most of those were relaxed by a learned potential and then loosely by DFT, which in a few left the potential's cell as it was.", "In our tests the cohesive energies of 22 transition metals missed by 0.4 eV per atom on average, and a compound carries its elements' errors in proportion.", "Without spin–orbit coupling, which lowers free atoms of Tl, Pb, Bi and Po, the cohesive energy is too high.", "A label such as Tl1 counts that element's sites, in the structure's order.", "Our list of phases has no other structure of this formula, so none was compared.", "Without spin–orbit coupling, the gap in r²SCAN+rVV10 of a compound of Pb, Bi or Po can be far wider than the real one, as it is in PbTe and Bi₂Te₃.", "With spin–orbit coupling a gap in r²SCAN+rVV10 is usually too narrow, so it needn't be nearer the real one than the gap without."], "structure": {"cell": {"a": 6.983, "b": 12.097, "c": 7.778, "beta": 107.41}, "sites": [["Tl", "2a", 0, 0, 0], ["Tl", "4g", 0, 0.3342, 0], ["Y", "4h", 0, 0.1667, 0.5], ["Bi", "2d", 0, 0.5, 0.5], ["S", "4i", 0.2264, 0, 0.7031], ["S", "8j", 0.2386, 0.3293, 0.7036]], "relaxed_in": "r²SCAN+rVV10", "before_relaxation": {"source": "a calculated one from the Alexandria database", "space_group": "C2/m", "cell": {"a": 7.062, "b": 12.232, "c": 7.85, "beta": 107.43}, "sites": [["Tl", "2a", 0, 0, 0], ["Tl", "4g", 0, 0.3338, 0], ["Y", "4h", 0, 0.1667, 0.5], ["Bi", "2d", 0, 0.5, 0.5], ["S", "4i", 0.2253, 0, 0.7011], ["S", "8j", 0.2379, 0.3292, 0.7016]]}}, "values": {"formation_energy_eV_per_atom": -1.326, "energy_above_hull_meV_per_atom": 0, "cohesive_energy_eV_per_atom": 4.39, "band_gap_eV": 1.24, "gap_is_direct": false, "least_direct_gap_eV": 2.06, "density_g_per_cm3": 6.32, "volume_Å3_per_atom": 26.12, "magnetic_order": "none", "formation_energy_with_spin_orbit_eV_per_atom": -1.258, "band_gap_with_spin_orbit_eV": 0.9, "least_direct_gap_with_spin_orbit_eV": 1.64, "dimensions_of_bonding": 3, "is_polar": false, "nearest_neighbours_Å": {"Y–S": 2.75, "Bi–S": 2.82, "Tl–S": 3.16}, "neighbours": {"Tl1": "6 S (2 at 3.16 and 4 at 3.22 Å) [TlS₆ octahedron, angles 77 to 103°]", "Tl2": "6 S (2 at 3.17 and 4 at 3.22 Å) [TlS₆ octahedron, angles 77 to 103°]", "Y": "6 S at 2.75 Å [YS₆ octahedron, angles 86 to 93°]", "Bi": "6 S at 2.82 Å [BiS₆ octahedron, angles 86 to 94°]", "S1": "2 Y at 2.75 Å, 1 Bi at 2.82 Å and 3 Tl (1 at 3.16 and 2 at 3.22 Å)", "S2": "2 Y at 2.75 Å, 1 Bi at 2.82 Å and 3 Tl (1 at 3.17 and 2 at 3.22 Å)"}, "lowest_mixture_of_other_formulas": [{"formula": "TlYS2", "space_group": "R-3m", "share_of_atoms": 0.667, "formation_energy_eV_per_atom": -1.736, "structure_is_from": "the Materials Project"}, {"formula": "TlBiS2", "space_group": "R-3m", "share_of_atoms": 0.333, "formation_energy_eV_per_atom": -0.502, "structure_is_from": "the Materials Project"}], "energy_above_that_mixture_meV_per_atom": -1}, "notes_on_the_results": {"notes": ["Through its 6 S, each Tl shares edges with 6 Tl, 4 Y and 2 Bi, and corners with 4 Y and 2 Bi. Through its 6 S, Y shares edges with 6 Tl, 3 Y and 3 Bi, and corners with 6 Tl. Through its 6 S, Bi shares edges with 6 Tl and 6 Y, and corners with 6 Tl.", "The formation energy is relative to hcp Tl, hcp Y (ferromagnetic in r²SCAN+rVV10, unlike the real metal; the moments lower that metal by about 40 meV per Y atom), rhombohedral Bi and orthorhombic S₈.", "No moments survive from a start with parallel spins.", "The band gap is indirect, from the zone-boundary point k = (0, 0, 0.5) to the zone-boundary point k = (0, 1, 0). The least direct gap lies at the zone-boundary point k = (0, 1, 0). Here k is in the reciprocal axes of the conventional cell."], "on_the_method": {"known_error": "On compounds with a large volume per atom in our tests, it missed measured formation enthalpies by 0.06 eV per atom and volumes by 1.7% on average. Its competing phases and elements may have used any of our builds. Put on one zero, their energies agreed within 0.13 meV per atom in nine of ten, but about one magnetic run in fifty ended in another state."}}, "run_times": {"relaxation_and_ground_state": ["The learned potential PET-MAD, first guess at the structure, which DFT may not use (12 atoms): 13 s on 4 vCPUs (AMD EPYC).", "r²SCAN+rVV10 single point, 2 runs (12 atoms): 6 s (3×3×3 k-mesh) and 13 s (30 k-points, spin-polarised) on 4 vCPUs (AMD EPYC).", "r²SCAN+rVV10 relaxation, 2 runs (12 atoms): 11 s (135 k-points, 3 steps) and 13 s (30 k-points, 6 steps) on 16 vCPUs (AMD EPYC).", "r²SCAN+rVV10 single point with band energies, 2 runs (12 atoms, 30 k-points): 9 s (bands at 46 k-points) and 11 s (bands at 77 k-points) on 16 vCPUs (AMD EPYC).", "r²SCAN+rVV10+SOC single point with band energies, 2 runs (12 atoms, 3×3×3 k-mesh): 10 s (bands at 11 k-points) and 11 s (with a search for the band edges over many further k-points) on 16 vCPUs (AMD EPYC).", "Together these used 19 vCPU-minutes."]}}